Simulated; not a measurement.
{"formula": "TiCoC", "space_group": "P-62m", "property": "orbital make-up of the electronic states", "method": {"name": "r²SCAN, with Löwdin's projections of the states", "program": "our DFT code", "known_error": "In our tests on 61 crystals, our DFT code and VASP agreed within 0.05 eV on a centre and 1 point on a share nine times in ten, but another choice of orbitals often changes a share by 10 to 60% of itself, and typically moves a centre by 0.1 eV, or by 0.3 for an early metal's d and 0.7 for a metal's p."}, "notes": ["Our DFT code projects the states on free atoms' orbitals, made orthogonal by Löwdin's method, and our own script averages over energy, so counts and shares are approximate.", "A shell's centre is the mean energy of the middle 80% of its filled states, over all its element's atoms, and its marks are the means around their 10% and 90% points. Its count includes its share of the bonds, so a formally empty shell has one too.", "Energies are from the Fermi level, and states are counted down to −12 eV, or −17 for Ti 3d and C 2p. A shell may have gaps between its marks, so its centre is a mean and needn't be a level. Weight in a distant band can pull a mark far out, and the centre too.", "Densities of states are of both spins, and are converged to about 5%, except beside narrow peaks and in dips. Those at the Fermi level are averaged over about 0.1 eV, so beside a steep edge they take in its tail.", "The rest of the states lies in shells that aren't named, such as most elements' outer s, or in no orbital, as between the atoms. Most metals' empty p shells aren't projected on, so their neighbours' counts and shares take in part of that weight.", "The remaining notes are on the crystal's structure and ground state.", "r²SCAN puts the magnetic metals Cr, Fe and Co too low in energy beside many of their compounds, so one that has been made can seem unstable, most of all where that element is among its competing phases.", "r²SCAN can give a metal moments that are too large, or that the real one lacks, and can choose the wrong order."], "structure": {"cell": {"a": 5.669, "c": 3.096}, "sites": [["Ti", "3f", 0.4102, 0, 0], ["Co", "3g", 0.7527, 0, 0.5], ["C", "1a", 0, 0, 0], ["C", "2d", "1/3", "2/3", 0.5]], "relaxed_in": "r²SCAN", "starting_structure": "a guess, made by putting other elements into a known structure and scaling its cell"}, "values": {"filled_shells": {"Ti 3d": {"electrons_per_atom": 2.9, "centre_eV": -3.16, "lower_mark_eV": -7.6, "upper_mark_eV": -0.7}, "Co 3d": {"electrons_per_atom": 7.7, "centre_eV": -2.71, "lower_mark_eV": -5.2, "upper_mark_eV": -1.0}, "C 2p": {"electrons_per_atom": 3.5, "centre_eV": -4.68, "lower_mark_eV": -6.8, "upper_mark_eV": -1.8}}, "states_at_the_fermi_level_per_eV_per_atom": 0.3, "mean_states_per_eV_per_atom_in_ranges_from_the_fermi_level": {"−1.5 to 0 eV": 0.54, "−0.3 to 0 eV": 0.33, "0 to 0.3 eV": 0.29, "0 to 1.5 eV": 0.64}, "shares_at_the_fermi_level_percent": {"Ti 3d": 44, "Co 3d": 39, "C 2p": 11, "the rest": 5}, "states_at_the_fermi_level_per_eV_per_atom_of_its_element": {"Ti 3d": 0.4, "Co 3d": 0.35, "C 2p": 0.1}}, "ground_state": {"method": "r²SCAN", "program": "our DFT code", "energy_above_hull_meV_per_atom": 220, "magnetic_order": "antiferromagnetic"}, "notes_on_the_results": {"notes": ["Within 1.5 eV of the Fermi level the density of states, per eV and atom and averaged over about 0.1 eV, is highest (1.15) at +1.15 eV. Within 1.5 eV of the Fermi level it is lowest (0.26) at +0.05 eV."]}, "run_times": {"this_property": ["Our DFT code, r²SCAN single point with density of states (18 atoms, 294 k-points, 2,156-point k-mesh for the density of states, spin-polarised): 49 s on 16 vCPUs (AMD EPYC)."]}}